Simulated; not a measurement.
{"formula": "Ti3Bi", "space_group": "Pm-3n", "property": "a calculation that gave no result", "of": {"calculation": "magnetocrystalline anisotropy", "settings": {"functional": "r2SCAN", "self-consistent": false}}, "method": {"name": "magnetocrystalline anisotropy, for the crystal as relaxed in r²SCAN", "program": "dft"}, "notes": ["The remaining notes are on the crystal's structure and ground state.", "r²SCAN can give a metal moments that are too large, or that the real one lacks, and can choose the wrong order."], "structure": {"cell": {"a": 5.312}, "sites": [["Ti", "6c", 0.25, 0, 0.5], ["Bi", "2a", 0, 0, 0]], "relaxed_in": "r²SCAN", "starting_structure": "a calculated one from the Alexandria database"}, "ground_state": {"method": "r²SCAN", "program": "dft", "energy_above_hull_meV_per_atom": 2, "magnetic_order": "ferromagnetic"}, "notes_on_the_results": {"notes": ["No orbital moments are given, since the spins' response to spin–orbit coupling could not be solved. By its cubic symmetry the crystal has no anisotropy of second order."]}, "run_times": {"this_calculation": ["r²SCAN single point with force-theorem magnetic anisotropy, stopped by an error (8 atoms, 256 k-points, spin-polarised): 11 s on 16 vCPUs (AMD EPYC)."]}}